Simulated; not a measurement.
{"formula": "La[B(OH)4](SO4)·H2O", "space_group": "P-1", "property": "relaxed structure and formation energy", "method": {"name": "r²SCAN+rVV10", "program": "dft", "known_error": "On layered crystals in our tests, it missed measured formation enthalpies by 0.08 eV per atom and volumes by 1.9% on average. Its competing phases and elements may have used any of our builds. Put on one zero, their energies agreed within 0.13 meV per atom in nine of ten, but about one magnetic run in fifty ended in another state."}, "notes": ["A learned potential took the relaxation's first steps, and DFT finished it. No distortion of lower symmetry was looked for, except any that an order of spins or orbitals brings, so the crystal may be unstable against one.", "The hull is built from a list of measured and predicted phases of these elements, in the same method. Most of those were relaxed by a learned potential and then loosely by DFT, which in a few left the potential's cell as it was.", "The formation energy leaves out zero-point energy, which matters with so much hydrogen.", "A label such as H1 counts that element's sites, in the structure's order.", "Our list of phases has no other structure of this formula, so none was compared.", "The gap in r²SCAN+rVV10 is typically 20 to 30% too narrow, by our tests."], "values": {"formation_energy_eV_per_atom": -1.863, "energy_above_hull_meV_per_atom": 0, "cohesive_energy_eV_per_atom": 4.82, "band_gap_eV": 5.76, "gap_is_direct": false, "least_direct_gap_eV": 5.77, "density_g_per_cm3": 3.12, "volume_Å3_per_atom": 9.82, "magnetic_order": "none", "dimensions_of_bonding": 2, "is_polar": false, "nearest_neighbours_Å": {"H–O": 0.97, "B–O": 1.46, "S–O": 1.46, "La–O": 2.46}, "neighbours": {"La": "9 O at 2.46 to 2.65 Å", "H1, H2, H4, H5 and H6": "1 O at 0.97 to 0.98 Å, facing 1 O at 1.81 to 1.96 Å (O–H···O 159 to 171°)", "H3": "1 O at 0.97 Å, facing 1 O at 2.27 Å (O–H···O 129°)", "B": "4 O (2 at 1.46, 1 at 1.47 and 1 at 1.48 Å)", "S": "4 O (1 at 1.46, 1 at 1.47 and 2 at 1.50 Å)", "O1": "1 S at 1.50 Å and 2 La at 2.52 and 2.65 Å", "O2": "2 H at 0.97 and 0.98 Å (107° apart) and 1 La at 2.57 Å", "O3 and O5": "1 S at 1.47 to 1.50 Å and 1 La at 2.46 to 2.64 Å", "O4, O6, O7 and O9": "1 H at 0.97 to 0.98 Å, 1 B at 1.46 to 1.48 Å and 1 La at 2.48 to 2.57 Å", "O8": "1 S at 1.46 Å"}, "lowest_mixture_of_other_formulas": [{"formula": "La(SO4)(OH)", "space_group": "P2_1/c", "share_of_atoms": 0.444, "formation_energy_eV_per_atom": -2.353, "structure_is_by_analogy": true}, {"formula": "H3BO3", "space_group": "P3_2", "share_of_atoms": 0.389, "formation_energy_eV_per_atom": -1.633, "structure_is_from": "the Materials Project"}, {"formula": "H2O", "space_group": "R-3", "share_of_atoms": 0.167, "formation_energy_eV_per_atom": -1.067, "structure_is_from": "the Materials Project"}], "energy_above_that_mixture_meV_per_atom": -5}, "structure": {"cell": {"a": 6.281, "b": 6.808, "c": 8.569, "alpha": 81.69, "beta": 77.11, "gamma": 87.08}, "sites": [["La", "2i", 0.099, 0.1916, 0.2678], ["H", "2i", 0.0193, 0.7483, 0.0723], ["H", "2i", 0.162, 0.4118, 0.8989], ["H", "2i", 0.2857, 0.0685, 0.803], ["H", "2i", 0.3541, 0.5207, 0.6867], ["H", "2i", 0.4396, 0.7784, 0.9885], ["H", "2i", 0.4634, 0.1869, 0.489], ["B", "2i", 0.3998, 0.7857, 0.7563], ["S", "2i", 0.2376, 0.7224, 0.3159], ["O", "2i", 0.0965, 0.8348, 0.4399], ["O", "2i", 0.1072, 0.2872, 0.9653], ["O", "2i", 0.1321, 0.5372, 0.3106], ["O", "2i", 0.2342, 0.9455, 0.7827], ["O", "2i", 0.246, 0.8556, 0.1592], ["O", "2i", 0.2636, 0.6193, 0.7445], ["O", "2i", 0.4255, 0.1712, 0.3877], ["O", "2i", 0.4561, 0.6891, 0.349], ["O", "2i", 0.4789, 0.2547, 0.1153]], "relaxed_in": "r²SCAN+rVV10", "before_relaxation": {"source": "a calculated one from the Open Quantum Materials Database", "space_group": "P-1", "cell": {"a": 6.219, "b": 6.768, "c": 8.508, "alpha": 81.88, "beta": 76.8, "gamma": 87.3}, "sites": [["La", "2i", 0.0966, 0.1913, 0.2664], ["H", "2i", 0.0175, 0.7478, 0.0737], ["H", "2i", 0.1657, 0.4184, 0.8997], ["H", "2i", 0.299, 0.076, 0.7865], ["H", "2i", 0.3576, 0.5121, 0.6898], ["H", "2i", 0.4382, 0.7844, 0.9884], ["H", "2i", 0.4561, 0.1959, 0.4958], ["B", "2i", 0.4039, 0.7847, 0.7526], ["S", "2i", 0.2402, 0.7226, 0.3125], ["O", "2i", 0.098, 0.8361, 0.4378], ["O", "2i", 0.1104, 0.2897, 0.9652], ["O", "2i", 0.1358, 0.5339, 0.3108], ["O", "2i", 0.2394, 0.9489, 0.7757], ["O", "2i", 0.2454, 0.8538, 0.153], ["O", "2i", 0.264, 0.6155, 0.7447], ["O", "2i", 0.4175, 0.1773, 0.3932], ["O", "2i", 0.4649, 0.6947, 0.3421], ["O", "2i", 0.4762, 0.2526, 0.1162]]}}, "notes_on_the_results": {"notes": ["Through its 9 O, La shares edges with 1 La, 2 B and 1 S, and corners with 2 S. Through its 4 O, B shares edges with 2 La. Through its 4 O, S shares an edge with 1 La, and corners with 2 La.", "The strongest bonds, judged by their lengths, form layers, and the shortest contact between those is H–O at 1.81 Å. Between atoms other than H it is O–O at 2.77 Å.", "The formation energy is relative to double hcp La, H₂ molecules, α-rhombohedral B, orthorhombic S₈ and O₂ molecules.", "No moments survive from a start with parallel spins.", "The band gap is indirect, from the zone-boundary point k = (0, 0.5, 0) to the zone-boundary point k = (0.5, 0, 0). The least direct gap lies at the zone-boundary point k = (0.5, 0, 0). Here k is in the reciprocal axes of the conventional cell."]}, "run_times": {"relaxation_and_ground_state": ["The learned potential PET-MAD, first guess at the structure, which DFT may not use (36 atoms): 19 s on 4 vCPUs (AMD EPYC).", "r²SCAN+rVV10 single point (36 atoms, 30 k-points, spin-polarised): 12 s on 16 vCPUs (Intel Xeon).", "r²SCAN+rVV10 relaxation, 2 runs (36 atoms): 18 s (30 k-points, 9 steps) and 18 s (120 k-points, 2 steps) on 16 vCPUs (AMD EPYC).", "r²SCAN+rVV10 single point with band energies, 2 runs (36 atoms, 30 k-points): 10 s (bands at 54 k-points) and 20 s (bands at 111 k-points) on 16 vCPUs.", "Together these used 22 vCPU-minutes."]}}